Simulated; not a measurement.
{"formula": "InGa7N8", "space_group": "Cm", "property": "core-level binding energy in X-ray photoemission", "of": {"line": "Ga 2p3/2"}, "method": {"name": "HSE06 without the valence electrons' spin–orbit coupling, with a core electron taken out of one atom in a supercell of 64 atoms, and the valence electrons relaxed (ΔSCF)", "program": "dft", "known_error": "In our tests without moments, this calculation in HSE06 put 15 measured lines of elements past Ti too low by 0.4 to 2.8 eV, so only differences between one element's crystals should be set against measurements."}, "notes": ["The hole leaves the supercell charged. The DFT code adds 0.40 eV for its periodic images, with the electrons' permittivity of 5.6 to 5.8 that it gives in r²SCAN.", "Counted from the valence band's top, an energy tells as much of that top as of the atom's charge, and a spectrum that is counted from the Fermi level would lie higher.", "The sites of Ga are numbered as the structure lists them, and a value without a site is the mean over its atoms.", "The energies are the calculation's own, with no measured line to set their scale. In the supercell, the DFT code's search for a lower state of the electrons was off. Satellites, vibrations and surfaces are left out.", "The remaining notes are on the crystal's structure and ground state.", "The gap in r²SCAN is typically 20 to 30% too narrow, by our tests."], "structure": {"cell": {"a": 10.509, "b": 6.455, "c": 7.669, "beta": 133.15}, "sites": [["In", "2a", 0, 0, 0], ["Ga", "2a", 0.0865, 0, 0.6668], ["Ga", "2a", 0.501, 0, 0.0054], ["Ga", "2a", 0.578, 0, 0.6665], ["Ga", "4b", 0.2498, 0.2524, 0.5026], ["Ga", "4b", 0.3363, 0.2496, 0.1729], ["N", "2a", 0.2018, 0, 0.0009], ["N", "2a", 0.2747, 0, 0.6686], ["N", "2a", 0.69, 0, 0.0039], ["N", "2a", 0.7544, 0, 0.6489], ["N", "4b", 0.0246, 0.2636, 0.1807], ["N", "4b", 0.4376, 0.2522, 0.5038]], "relaxed_in": "r²SCAN", "starting_structure": "an ordered model of a disordered alloy, made by putting other elements into a structure from the Materials Project or the Crystallography Open Database and relaxing it with the learned potential PET-OMat"}, "values": {"binding_energy_from_the_valence_band_top_eV": 1112.44, "binding_energy_from_the_valence_band_top_by_site_eV": {"Ga1": 1112.51, "Ga2": 1112.44, "Ga3": 1112.47, "Ga4": 1112.37, "Ga5": 1112.44}, "counted_from": "the valence band's top"}, "ground_state": {"method": "r²SCAN", "program": "dft", "energy_above_hull_meV_per_atom": 30, "magnetic_order": "none"}, "notes_on_the_results": {"notes": ["The same calculation in plain r²SCAN gives a mean of 1118.40 eV. Part of that difference is the core's own, and alike in all of the element's crystals."]}, "run_times": {"this_property": ["HSE06 single point (16 atoms, 32 k-points): 28 s on 16 vCPUs (AMD EPYC).", "r²SCAN DFPT permittivity and Born charges with their ground state (16 atoms, 100 k-points, further k-points of its own for the field's response): 80 s on 16 vCPUs (AMD EPYC).", "pydefect, image-charge correction: 1 s on 4 vCPUs (Intel Xeon).", "HSE06 ΔSCF core-level binding energy from a ground state and a spin-polarised core-hole run, 5 runs (64 atoms, 2×2×2 k-mesh): 14 to 35 min each on 32 vCPUs, summing to 1.8 h.", "r²SCAN single point (16 atoms, 32 k-points): 12 s on 4 vCPUs (AMD EPYC).", "r²SCAN ΔSCF core-level binding energy from a ground state and a spin-polarised core-hole run, 5 runs (64 atoms, 2×2×2 k-mesh): 54 to 79 s each on 16 vCPUs (AMD EPYC), summing to 5.8 min.", "Together these used 61 vCPU-hours."]}}